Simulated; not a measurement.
{"formula": "CaMgSn", "space_group": "P2_1/m", "property": "band gap under pressure", "method": {"name": "r²SCAN, from cells of slightly less and more volume with the shape and atoms relaxed, at 0 K", "program": "dft", "known_error": "In our tests of r²SCAN on nine mostly stiff crystals without moments, the gap's dE/d ln V was on average 1.0 eV from the measured one and its dE/dP 7 meV per GPa, though a soft crystal's error per GPa can be many times that."}, "notes": ["The remaining notes are on the crystal's structure and ground state.", "The ground state's two gaps alone don't show whether spin–orbit coupling has inverted the bands.", "With spin–orbit coupling a gap in r²SCAN is usually too narrow, unless the bands are inverted, so it needn't be nearer the real one than the gap without."], "caution": "Some of these results are doubtful; see the notes after them.", "structure": {"cell": {"a": 7.737, "b": 4.695, "c": 13.335, "beta": 90.11}, "sites": [["Ca", "2e", 0.0104, 0.25, 0.2966], ["Ca", "2e", 0.5219, 0.25, 0.3769], ["Ca", "2e", 0.655, 0.25, 0.0856], ["Mg", "2e", 0.0102, 0.25, 0.9072], ["Mg", "2e", 0.1485, 0.25, 0.5405], ["Mg", "2e", 0.6479, 0.25, 0.7919], ["Sn", "2e", 0.2336, 0.25, 0.0886], ["Sn", "2e", 0.2743, 0.25, 0.7498], ["Sn", "2e", 0.7659, 0.25, 0.5791]], "relaxed_in": "r²SCAN", "starting_structure": "a calculated one from the Alexandria database"}, "values": {"gap_slope_with_pressure_meV_per_GPa": -19.1, "gap_slope_with_log_volume_eV": 0.84, "least_direct_gap_slope_with_log_volume_eV": 0.84, "hydrostatic_bulk_modulus_GPa": 44.2}, "ground_state": {"method": "r²SCAN", "program": "dft", "energy_above_hull_meV_per_atom": 0, "band_gap_eV": 0.19, "band_gap_with_spin_orbit_eV": 0.07, "magnetic_order": "none"}, "notes_on_the_results": {"notes": ["With 1% less and more volume (steps of 0.01 in ln V), and the shape and atoms relaxed, the pressure changes by +0.45 and −0.43 GPa, which is a bulk modulus of 44.2 GPa. Each 1% of volume changes a by 0.34%, b by 0.30% and c by 0.36%, and the angles too.", "The r²SCAN gap changes by −9 meV when squeezed and by +8 meV when stretched, so dE/d ln V is 0.84 eV and dE/dP is −19.1 meV per GPa.", "The gap stays direct, so the least direct gap has nearly the same slope.", "A slope of under 1 eV in the volume is within the method's error, so even its sign is unsure.", "Spin–orbit coupling more than halves the gap in r²SCAN, so these values, which leave it out, may be far off.", "The remaining notes are on the crystal's structure and ground state.", "In r²SCAN, a gap as narrow as this crystal's is often half the real one, or less."]}, "run_times": {"this_property": ["r²SCAN relaxation in a fixed cell, 7 runs (18 atoms, 80 k-points): from 16 s (1 step) to 42 s (3 steps) on 16 vCPUs (Intel Xeon), summing to 3.6 min.", "r²SCAN single point with band energies, 3 runs (18 atoms, 60 k-points, bands at 90 k-points): 27 to 50 s each on 16 vCPUs (Intel Xeon), summing to 1.9 min.", "Together these used 89 vCPU-minutes."]}}